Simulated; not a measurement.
{"formula": "V2OF5", "space_group": "P1", "property": "magnetic ordering temperature, exchange couplings and magnons", "method": {"name": "r²SCAN+U (U = 1 eV on V) fit to collinear orders' energies, with a classical Monte Carlo", "program": "The DFT code and UppASD 6.0.2", "known_error": "On oxides and fluorides with a U it was mostly too low, and came within a quarter of the measured ordering temperature for 7 of 9 in our first test but only 1 of 11 in a second, where it gave 0.1 to 2 times the measured one, and it was far too high for a ferromagnetic iodide."}, "notes": ["The couplings are from the energies of collinear orders, with the relaxed crystal held. 29 runs were made, in cells of up to 48 atoms. The k-meshes have 16 to 40 points.", "The Curie–Weiss temperature is much rougher than an ordering temperature, and can have the wrong sign where couplings compete.", "A coupling's neighbours are the number of such pairs that an atom of its first site has, on average.", "With a U the couplings and magnons may still be too strong. Classical spins order too low, which can hide that in the temperature.", "An element's sites are numbered as they come in the structure.", "The remaining notes are on the crystal's structure and ground state.", "In our tests on five chlorides and bromides, the gap in r²SCAN with a U was up to 1.5 eV too narrow. We have tested no fluoride, whose gap may be several eV too narrow.", "r²SCAN+U can choose the wrong magnetic order, or give one to a crystal that really has none."], "caution": "Some of these results are doubtful; see the notes after them.", "structure": {"cell": {"a": 5.117, "b": 5.135, "c": 13.264, "alpha": 89.82, "beta": 89.9, "gamma": 60.2}, "sites": [["V", "1a", 0, 0, 0], ["V", "1a", 0.0131, 0.9684, 0.4954], ["V", "1a", 0.3386, 0.2914, 0.67], ["V", "1a", 0.3758, 0.3226, 0.1588], ["V", "1a", 0.6631, 0.6644, 0.8282], ["V", "1a", 0.7138, 0.6459, 0.3363], ["O", "1a", 0.4115, 0.0086, 0.745], ["O", "1a", 0.657, 0.253, 0.083], ["O", "1a", 0.9263, 0.7137, 0.4115], ["F", "1a", 0.0006, 0.5992, 0.7454], ["F", "1a", 0.0149, 0.3881, 0.2422], ["F", "1a", 0.0684, 0.6659, 0.084], ["F", "1a", 0.0655, 0.2629, 0.5795], ["F", "1a", 0.2688, 0.0606, 0.0817], ["F", "1a", 0.2685, 0.6507, 0.5839], ["F", "1a", 0.351, 0.7112, 0.9157], ["F", "1a", 0.3465, 0.9031, 0.4143], ["F", "1a", 0.4169, 0.5836, 0.2513], ["F", "1a", 0.6033, 0.9862, 0.2479], ["F", "1a", 0.606, 0.3974, 0.7437], ["F", "1a", 0.6642, 0.0592, 0.576], ["F", "1a", 0.7445, 0.9173, 0.9143], ["F", "1a", 0.7544, 0.2984, 0.4084], ["F", "1a", 0.9507, 0.3108, 0.9108]], "relaxed_in": "r²SCAN+U (U = 1 eV on V)", "starting_structure": "a calculated one from the Materials Project"}, "values": {"curie_temperature_K": 30, "mean_field_temperature_K": 253, "curie_weiss_temperature_K": 194, "model_keeps_the_order": true, "magnon_bandwidth_meV": 194, "mean_spins_with_what_they_induce_μB": {"V1": 2.0, "V2": 2.0, "V3": 1.0, "V4": 1.0, "V5": 2.0, "V6": 1.0}, "chief_couplings": [{"pair": "V2–V6", "distance_Å": 3.48, "neighbours": 1, "spins": "parallel", "J_meV": 57.5}, {"pair": "V2–V6", "distance_Å": 3.76, "neighbours": 1, "spins": "parallel", "J_meV": 2.3}, {"pair": "V1–V4", "distance_Å": 3.48, "neighbours": 1, "spins": "parallel", "J_meV": 57.9}, {"pair": "V1–V4", "distance_Å": 3.68, "neighbours": 1, "spins": "parallel", "J_meV": 3.5}, {"pair": "V1–V4", "distance_Å": 3.75, "neighbours": 1, "spins": "parallel", "J_meV": 2.7}, {"pair": "V3–V5", "distance_Å": 3.49, "neighbours": 1, "spins": "parallel", "J_meV": 58.1}, {"pair": "V3–V5", "distance_Å": 3.67, "neighbours": 1, "spins": "parallel", "J_meV": 2.7}, {"pair": "V2–V3", "distance_Å": 3.7, "neighbours": 1, "spins": "opposed", "J_meV": -1.9}, {"pair": "V2–V3", "distance_Å": 3.79, "neighbours": 1, "spins": "opposed", "J_meV": -2.5}, {"pair": "V1–V5", "distance_Å": 3.72, "neighbours": 1, "spins": "parallel", "J_meV": 2.7}, {"pair": "V1–V5", "distance_Å": 3.76, "neighbours": 1, "spins": "parallel", "J_meV": 1.4}]}, "ground_state": {"method": "r²SCAN+U", "program": "dft", "energy_above_hull_meV_per_atom": 0, "magnetic_order": "ferrimagnetic"}, "notes_on_the_results": {"notes": ["They are fitted to E = −Σ J e·e over pairs of unit vectors, so a positive J favours parallel spins. There are 18 couplings, out to 3.8 Å, which take in those of longer bonds. Of the couplings, 7 are too small to tell from none, and taken as none. The fit misses the energies by 0.53 meV per spin, where those energies span 64 meV per spin. With only 9 of the couplings it misses by 0.94, so the others may be standing in for something else, and the results are rough.", "All of one atom's couplings add up to: V1 +68.3, V2 +64.3, V3 +65.3, V4 +64.1, V5 +65.0, V6 +59.8 meV. In such a sum each counts as positive where it favours this order. In the model, parallel spins lie 1.5 meV per spin above this order, with the structure held.", "In the model this order is stable against every small turn, so no spiral, canting or other order lies lower.", "In one direction its order has next to no stiffness, since its layers or chains are hardly coupled or since couplings cancel, and a lone layer or chain of such spins never quite orders. So the Monte Carlo's figure is only an estimate: the temperature at which the order spreads across the finite sample that was simulated, or across one of its layers. Whether and where the real crystal orders would depend on its anisotropy and on quantum fluctuations, which are left out. In a ferrimagnet the Curie–Weiss temperature describes only the susceptibility far above the transition, and says little about the transition itself.", "The magnons are from linear spin-wave theory without anisotropy, and some spins twist almost freely, at least in one direction, so no stiffness is given for the long waves.", "With the same couplings, quantum spins that all had one S would have mean-field and Curie–Weiss temperatures (S + 1)/S times as large as these classical ones. But the model's moments differ in size, and if the real spins do too, no such factor holds."]}, "run_times": {"this_property": ["r²SCAN+U single point, 29 runs (spin-polarised): from 15 s (24 atoms, 40 k-points) to 88 s (48 atoms, 16 k-points) on 16 vCPUs, summing to 21 min.", "UppASD, classical Heisenberg Monte Carlo temperature scan with the model's ground state and spin waves (6 spins and 11 couplings per cell, supercells of some thousands of spins): 58 s on 16 vCPUs (AMD EPYC).", "Together these used 5.8 vCPU-hours."]}}